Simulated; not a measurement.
{"formula": "IrPtZn2", "space_group": "P4/mmm", "property": "plasma frequency and Fermi velocity", "method": {"name": "r²SCAN", "program": "The DFT code and BoltzTraP2 26.3.1", "known_error": "In our tests on 28 metals, its plasma frequencies missed the measured ones by 13% in the median and were mostly too high, most of all in the magnets Fe and FeSn, at 1.7 and 2.6 times the measured."}, "notes": ["BoltzTraP2 interpolated the bands from 324 irreducible k-points. The sums over the Fermi surface are at 300 K, without spin–orbit coupling. The plasma frequency is Drude's, unscreened. All electrons are taken to have one mean free path λ, which isn't calculated. Correlations that make electrons heavier are left out."], "values": {"plasma_frequency_eV": 5.93, "rms_fermi_velocity_1e5_m_per_s": 8.09, "resistivity_times_mean_free_path_1e-16_ohm_m2": 12.9, "lowest_plasma_frequency_eV": 5.52, "highest_plasma_frequency_eV": 6.12, "resistivity_times_mean_free_path_along_best_axis_1e-16_ohm_m2": 12.3, "resistivity_times_mean_free_path_along_worst_axis_1e-16_ohm_m2": 14.2}, "structure": {"cell": {"a": 3.034, "c": 5.988}, "sites": [["Ir", "1a", 0, 0, 0], ["Pt", "1b", 0, 0, 0.5], ["Zn", "2h", 0.5, 0.5, 0.2435]], "relaxed_in": "r²SCAN", "starting_structure": "a calculated one from the Alexandria database"}, "ground_state": {"method": "r²SCAN", "program": "dft", "energy_above_hull_meV_per_atom": 21, "magnetic_order": "none"}, "notes_on_the_results": {"notes": ["The plasma frequency is 6.12 eV in the ab plane and 5.52 along c, with a root mean square of 5.93. On their own k-mesh, these sums have 0.28 states per eV and atom at the Fermi level.", "The resistivity times λ is 12.3 × 10⁻¹⁶ Ω m² in the ab plane and 14.2 along c, with a harmonic mean of 12.9."]}, "run_times": {"this_property": ["r²SCAN single point with band energies, 3 runs (4 atoms, 810 k-points): from 10 s (bands at 320 k-points) to 13 s (bands at 324 k-points) on 4 vCPUs (Intel Xeon), summing to 34 s.", "BoltzTraP2, band interpolation and Boltzmann transport, 2 runs (4 atoms, 5 bands): 12 s (135 irreducible k-points) and 15 s (324 irreducible k-points) on 4 vCPUs (AMD EPYC).", "Together these used 4.1 vCPU-minutes."]}}